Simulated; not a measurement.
{"formula": "BaCu2As2", "space_group": "P4/mmm", "property": "optical response and colour of a metal", "method": {"name": "r²SCAN", "program": "dft", "known_error": "In our tests on 21 metals, its reflectance near 633 nm missed the measured one by 4 percentage points in the median, but by 19 to 28 in copper, TiN and AuAl₂, and in an earlier test by 38 in VN."}, "notes": ["The spectrum is that of independent particles, without local fields or spin–orbit coupling. The free electrons' damping isn't calculated, but taken as 0.1 eV. The transitions between bands are smeared by 0.1 eV, and their lifetimes, which would smooth peaks and dips, are left out.", "A reflectance is a flat surface's at normal incidence, and the colour is that of its mirror reflection in daylight. They and ε are means over polarisations. The film is free-standing and has that mean ε, and the sunlight is AM1.5G. The sphere is far smaller than the wavelength, and a value for a range is a mean over photon energy. The dip is the lowest clear local minimum from 390 to 750 nm, and its place is only rough.", "r²SCAN puts the filled d bands of Cu too high, so any transitions from them begin too low, in a true metal by some tenths of an eV.", "The lowest plasmon is taken as the first energy at which ε₁ rises through zero with an ε₂ under 2, or under 5 if that zero is sharp. The strongest peak of energy loss can lie far higher. Over 8 eV ε₁ often grazes zero, so the plasmon can be many eV wide, and another zero could have counted. Its energy hasn't been tested against measurement."], "values": {"unscreened_plasma_energy_of_free_electrons_eV": 4.53, "least_unscreened_plasma_energy_over_polarisations_eV": 4.11, "polarisation_of_plasmon_and_onset": "across c", "lowest_plasmon_eV": 12.71, "interband_onset_eV": null, "reflectance_percent": {"450 nm": 34, "550 nm": 32, "633 nm": 27, "650 nm": 28}, "permittivity_at_633_nm": {"ε1": 3.8, "ε2": 6.7}, "dip_in_reflectance": {"wavelength_nm": 630, "reflectance_percent": 27}, "interband_ε2": {"0.5 eV": 30, "0.75 eV": 21, "1 eV": 11, "1.25 eV": 7.8, "1.5 eV": 5.9, "2 eV": 6.6, "3 eV": 8.5, "5 eV": 8.3}, "colour_CIELAB": {"L*": 62, "a*": -2, "b*": -4, "C*": 5}, "sunlight_absorbed_by_an_opaque_piece_percent": 52, "daylight_through_a_10_nm_film_percent": 46, "width_of_hyperbolic_range_eV": 0.0, "absorption_of_a_small_sphere_in_water_um2_per_um3": {"400 to 700 nm": 16, "700 to 1350 nm": 15}, "mean_interband_ε2_from_800_to_2500_nm": 14}, "structure": {"cell": {"a": 4.014, "c": 6.498}, "sites": [["Ba", "1a", 0, 0, 0], ["Cu", "2e", 0, 0.5, 0.5], ["As", "2h", 0.5, 0.5, 0.2773]], "relaxed_in": "r²SCAN", "starting_structure": "a calculated one from the Alexandria database"}, "ground_state": {"method": "r²SCAN", "program": "dft", "energy_above_hull_meV_per_atom": 74, "magnetic_order": "none"}, "notes_on_the_results": {"notes": ["The free electrons' plasma energy is 4.53 eV (4.7 across c and 4.1 along c). The plasmon is given for light polarised across c, where the crystal conducts best. That polarisation's ε₁ first rises through zero at 1.79 eV, but with an ε₂ of 4.2 that is too damped to count as a plasmon. With such a loss a zero counts only if its width is under a fifth of its energy, and this one's width is 0.67 eV. The lowest zero that is sharp, or has little loss, is the plasmon at 12.71 eV.", "Up to 8 eV, the mean ε₂ of the transitions between bands has local peaks of 30 at 0.5 eV, 9.8 at 3.4 eV and 9.7 at 4.6 eV. For light polarised across c, the ε₂ of the transitions between bands is already over 1 at 0.3 eV, the lowest energy that is looked at, so no onset is given. A clear window, in which it stays under 1 just above the plasmon, is looked for only where the plasmon lies under 5 eV.", "At 633 nm, by axis, ε is 2.1 + 4.3i across c and 7.2 + 11i along c. Depending on the polarisation, it reflects 22% across c and 39% along c, a contrast of 17 points.", "Between 0.5 and 5 eV, a small sphere of it in water absorbs with its most prominent peak at 1.59 eV, where its cross-section for each volume is 29 μm² per μm³ and ε is −2.9 + 4.5i for the polarisation that absorbs most. By 5 eV that cross-section has risen further, to 51. The sphere's plasmon needs ε₁ near −3.5 and a small ε₂.", "From 4.97 eV to 6.20 eV, ε₁ is negative for one polarisation and positive for another, and that is the widest of several such stretches. But to count as hyperbolic it has to be larger in size than ε₂ in both, and no such range is 0.05 eV wide. Within that stretch it comes nearest at 5.48 eV, where ε is 1.7 + 6.7i across c and −1.9 + 7.7i along c.", "The remaining notes are on the crystal's structure and ground state.", "Another structure of this formula, one from the Materials Project in space group I4/mmm, lies 66 meV per atom below the crystal."]}, "run_times": {"this_property": ["r²SCAN single point with independent-particle optics (5 atoms, 576 k-points, 77 bands, k·p interpolation between the k-points): 58 s on 4 vCPUs (Intel Xeon)."]}}